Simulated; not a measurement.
{"formula": "V2O3(SeO3)2", "space_group": "P2_1/c", "property": "point defect", "of": {"defect": "C on O's site", "site": ["O", "4e", 0.0643, 0.537, 0.8412]}, "method": {"name": "DD-RSH-CAM supercell at one k-point, with the atoms held where r²SCAN+rVV10 left them after a search in PBEsol, and corrected for its size", "program": "Our DFT code for the hybrid's energies, with VASP 6.6.1 for the search and the defect's orbitals, our DFT code for the band gap and the permittivities, and pydefect 0.10.1 for the correction", "known_error": "Four deep acceptors' levels were 0.4 to 1.2 eV deeper than measured. Those checks against measurement, and any on this hybrid's levels in the notes, took its energies from VASP, and weren't repeated with our DFT code's, which are used here."}, "notes": ["The remaining notes are on the crystal's structure and ground state.", "In our tests on thirteen oxides of pentavalent V, the gap in r²SCAN was from 13% narrower than the measured one to 30% wider, and more often wider."], "caution": "Some of these results are doubtful; see the notes after them.", "structure": {"cell": {"a": 7.046, "b": 7.008, "c": 13.91, "beta": 101.2}, "sites": [["V", "4e", 0.0385, 0.1688, 0.4253], ["V", "4e", 0.388, 0.1286, 0.6313], ["Se", "4e", 0.0435, 0.72, 0.3581], ["Se", "4e", 0.4016, 0.6787, 0.6266], ["O", "4e", 0.0643, 0.537, 0.8412], ["O", "4e", 0.0918, 0.6967, 0.4829], ["O", "4e", 0.1708, 0.1707, 0.8932], ["O", "4e", 0.1864, 0.0618, 0.5305], ["O", "4e", 0.2023, 0.7355, 0.1656], ["O", "4e", 0.2025, 0.1924, 0.1654], ["O", "4e", 0.4672, 0.0974, 0.766], ["O", "4e", 0.4717, 0.7281, 0.4073], ["O", "4e", 0.4924, 0.1029, 0.3867]], "relaxed_in": "r²SCAN+rVV10", "starting_structure": "a calculated one from the Materials Project"}, "values": {"host_band_gap_eV": 4.66, "stable_charges": [4, 1, 0], "further_charges_may_be_stable": true, "transition_levels": [{"charges": "+4/+1", "above_valence_band_eV": 2.27, "below_conduction_band_eV": 2.39}, {"charges": "+1/0", "above_valence_band_eV": null, "below_conduction_band_eV": null}]}, "ground_state": {"method": "r²SCAN+rVV10", "program": "our DFT code", "energy_above_hull_meV_per_atom": 0, "magnetic_order": "none"}, "notes_on_the_results": {"notes": ["Charges from +4 to −2 were calculated, in a supercell of 104 atoms whose images lie 9.9 Å apart. There, at one mean-value k-point, away from Γ, VASP relaxed 23 defect structures with PBEsol, and then, with r²SCAN+rVV10, the best at each charge that the defect held. A relaxation stops, often at its first step in the second functional, once it is predicted to gain under 4 meV more in the first or 8 meV in the second, and that gain is counted. One that runs out of steps may have up to 50 meV left. The size correction (after Kumagai and Oba) uses a static permittivity of 5 to 26 by axis. Of three sites it is on the one that is lowest at a charge of −2, by 0.11 and 1.19 eV in PBEsol. Its other charges were started only there, and on another site its levels may differ. Of the nine sites that O has, only three were calculated.", "VASP then ran DD-RSH-CAM on eight of the defect's structures and on the perfect cell, with the atoms held. Those are the states that were stable in r²SCAN or might become so, and the hybrid hasn't tested any other charge. The valence-band top is the perfect cell's highest level, moved by r²SCAN's step from its k-point to the true top, and the gap of 4.7 eV is DD-RSH-CAM's by our DFT code. DD-RSH-CAM's share of exact exchange falls from 100% at short range to 23% at long range, which is the inverse of the crystal's electronic permittivity, and is half way between at 0.4 Å. Where a band edge is made of d levels whose shell isn't full, DD-RSH-CAM's gap can be far too wide: by 1 to 3 eV in the monoxides from MnO to NiO (Liu et al., 2020, J. Phys.: Condens. Matter 32, 015502). In our tests it is 0.7 eV too wide in TiO₂, whose shell is empty, and in LiCoO₂, whose cobalt has no moment, it is 6.5 eV where HSE06 gives 4.2. Our DFT code then ran each of VASP's DD-RSH-CAM supercells again, with its own PAW files, starting from VASP's spins, and sought no other spin. The hybrid's energies and forces, the potentials for its size corrections and the perfect cell's levels are all our DFT code's. VASP's runs give only the shapes and heights of the defect's orbitals, which decide whether a state counts, and the atoms' shares of the spin.", "The study in r²SCAN has these doubts. At a charge of −2, but for the move of the conduction-band bottom to HSE06's, electrons are bound hardly more deeply than in the perfect crystal, if at all, and may lie on the host. So that charge isn't counted. By this method an electron also traps itself in the perfect crystal, by 0.43 eV, so no more than the rest of its depth binds it to the defect. Whether a charge more negative than 0 is stable isn't known, since that turns on an energy that this method can't give. The hybrid ran only on its structures, so a level beside a charge of −2 isn't settled here either.", "As the Fermi level rises through the gap, the defect's charge goes from +4 to +1, then 0. (+4/+1) lies 2.27 eV above the valence-band top and 2.39 eV below the conduction-band bottom. It takes more than one electron at once (negative U), and there the charge +3 lies 1.27 eV higher and +2 lies 0.81 eV higher. (+1/0) isn't settled: at a charge of 0, a further electron may well be held like the one before it, but this method can't show by how much. It isn't known whether the defect can turn negative.", "At a charge of +1, with one unpaired electron and 90% of the atoms' spin on one V, it has 1 O at 1.19 Å and 1 V at 2.02 Å, where O had 1 Se at 1.73 Å and 1 V at 1.89 Å (of which 1 Se is now 2.15 Å away), and lies 0.7 Å off the site, and one O atom has moved 1.8 Å off its site. At a charge of +4, it has 1 O at 1.14 Å, where O had 1 Se at 1.73 Å and 1 V at 1.89 Å (of which 1 V is now 2.26 Å away and 1 Se is now 3.43 Å away), and lies 1.2 Å off the site, and 2 O atoms have moved 0.8 to 1.0 Å off their sites.", "At a charge of +4, DD-RSH-CAM leaves a force of 5.2 eV/Å, net of any in the perfect cell, on an atom, so that state might gain up to some tenths of an eV by relaxing. With self-interaction taken out, the study in r²SCAN traps an electron 1.10 eV from the conduction-band bottom, at a charge of +1. Methods can differ by half an eV or more on such a carrier, even on one structure.", "These further numbers aren't settled. By DD-RSH-CAM's own states, at +4, +3, +2, +1, 0, −1 and −2, (+1/0) lies 0.91 eV inside the conduction band.", "No charge more positive than +4 was calculated, though it may reach one, so a level may be missing. Only the nearest neighbours are listed, so longer bonds may be left out.", "The remaining notes are on the crystal's structure and ground state.", "Learned potentials relaxed some other structures of this formula and put them higher, and DFT didn't calculate them, so one may still be lower."]}, "run_times": {"this_property": ["Our DFT code, r²SCAN DFPT permittivity and Born charges with their ground state (52 atoms, 24 k-points, further k-points of its own for the field's response): 44 s on 16 vCPUs (AMD EPYC).", "Our DFT code, RPA@r²SCAN dielectric matrix at one q-point with its ground state (52 atoms, 2 k-points, 2,811 empty bands, 100 eV screening cutoff): 4.7 min on 16 vCPUs (AMD EPYC).", "Our DFT code, DD-RSH-CAM single point (52 atoms, 18 k-points): 8.1 min on 32 vCPUs (AMD EPYC).", "Our DFT code, r²SCAN single point, 2 runs (52 atoms): 10 s (18 k-points) and 24 s (72 k-points) on 16 vCPUs (AMD EPYC).", "Our DFT code, r²SCAN single point with band energies, 3 runs (52 atoms): from 13 s (18 k-points, bands at 5 k-points) to 37 s (18 k-points, bands at 66 k-points) on 16 vCPUs (AMD EPYC), summing to 64 s.", "Our DFT code, HSE06 single point (52 atoms, 18 k-points): 4.8 min on 32 vCPUs (AMD EPYC).", "Our DFT code, r²SCAN DFPT Γ-point phonons, permittivity and Born charges with their ground state (52 atoms, 24 k-points, further k-points of its own for the field's response): 5.8 min on 16 vCPUs (AMD EPYC).", "pydefect, finite-size charge corrections, 37 runs: 2 to 10 s each on 4 vCPUs (AMD EPYC), summing to 2.1 min.", "pydefect, finite-size charge corrections, 7 runs: 3 to 6 s each on 16 vCPUs, summing to 30 s.", "Our DFT code, DD-RSH-CAM single point of a supercell, 9 runs (104 atoms, 1 k-point): from 18 min to 73 min (spin-polarised) on 4 vCPUs (Intel Xeon), summing to 5.9 h.", "Its runs, timed or not, include those on the perfect crystal, and the semilocal search for the defect's structures."]}}